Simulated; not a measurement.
{"formula": "TiNi4Ir", "space_group": "F-43m", "property": "plasma frequency and Fermi velocity", "method": {"name": "r²SCAN", "program": "The DFT code and BoltzTraP2 26.3.1", "known_error": "In our tests on 28 metals, its plasma frequencies missed the measured ones by 13% in the median and were mostly too high, most of all in the magnets Fe and FeSn, at 1.7 and 2.6 times the measured."}, "notes": ["BoltzTraP2 interpolated the bands from 104 irreducible k-points. The sums over the Fermi surface are at 300 K, without spin–orbit coupling. The plasma frequency is Drude's, unscreened. All electrons are taken to have one mean free path λ, which isn't calculated. Correlations that make electrons heavier are left out.", "These are the figures of the magnetic order that is given, and can change much with that order."], "caution": "The crystal's structure or ground state is in some doubt; see the notes after the results.", "structure": {"cell": {"a": 6.568}, "sites": [["Ti", "4a", 0, 0, 0], ["Ni", "16e", 0.6242, 0.6242, 0.6242], ["Ir", "4c", 0.25, 0.25, 0.25]], "relaxed_in": "r²SCAN", "starting_structure": "a calculated one from the Alexandria database"}, "values": {"plasma_frequency_eV": 2.87, "rms_fermi_velocity_1e5_m_per_s": 2.21, "resistivity_times_mean_free_path_1e-16_ohm_m2": 14.6, "spin_polarisation_of_current_percent": 14}, "ground_state": {"method": "r²SCAN", "program": "dft", "energy_above_hull_meV_per_atom": 82, "magnetic_order": "ferrimagnetic"}, "notes_on_the_results": {"notes": ["The mean plasma frequency is 2.17 eV for the majority spin and 1.88 eV for the minority spin, which add in squares. In these sums the two spins have 0.24 and 0.52 states per eV and atom, with root-mean-square velocities of 2.98 and 1.74 × 10⁵ m/s. With one relaxation time, the current's spin polarisation is 14%, in favour of the majority spin.", "The remaining notes are on the crystal's structure and ground state.", "DFT often gives a metal weak moments that the real one lacks, so this one's may not be real."]}, "run_times": {"this_property": ["r²SCAN single point with band energies, 2 runs (6 atoms, 11×11×11 k-mesh, spin-polarised): 42 s (bands at 45 k-points) and 54 s (bands at 104 k-points) on 4 vCPUs (Intel Xeon).", "r²SCAN single point with band energies (6 atoms, 11×11×11 k-mesh, bands at 320 k-points, spin-polarised): 24 s on 16 vCPUs (Intel Xeon).", "BoltzTraP2, band interpolation and Boltzmann transport, 2 runs (6 atoms, 12 bands): 9 s (45 irreducible k-points) and 10 s (104 irreducible k-points) on 4 vCPUs (AMD EPYC).", "Together these used 14 vCPU-minutes."]}}